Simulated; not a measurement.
{"formula": "Ba(O2)5", "space_group": "P4/mcc", "property": "infrared spectrum", "method": {"name": "PBEsol, from the harmonic vibrations at Γ and the Born charges", "program": "dft", "known_error": "In our tests of r²SCAN on 200 measured infrared and Raman lines of 41 crystals, half of the frequencies were within 1.6% and nine in ten within 7%, soft ones worst, but no intensity was compared with a measurement; none of those tests was on a magnet or was in PBEsol."}, "notes": ["By symmetry, the optical modes are 4A1g + 3B1g + 3B2g + 9Eg, seen in Raman spectra alone; 4A2u + 8Eu, seen in infrared spectra alone; and 4A1u + 5A2g + 3B1u + 3B2u, seen in neither.", "Only a few kinds of bond are examined in naming a mode's motion, so it may also stretch others.", "The lines are at their harmonic, transverse frequencies. Stability away from Γ wasn't calculated. Intensities are areas, averaged over directions and for a mole of the formula as it's written. A relative one has the largest as 100, and is null where symmetry forbids the line. Brackets give the direction of the field that is absorbed. Only the main shares of the kinetic energy are given.", "The remaining notes are on the crystal's structure and ground state.", "Where the moments lie on non-metals, the gap in r²SCAN+rVV10 can be far narrower than a hybrid functional's.", "r²SCAN+rVV10 can choose the wrong magnetic order, or give one to a crystal that really has none."], "caution": "The crystal's structure or ground state is in some doubt; see the notes after the results.", "values": {"infrared_active_lines": 12, "strongest_line_cm-1": 1182, "its_intensity_km_per_mol": 2760, "total_intensity_km_per_mol": 3544, "highest_polar_longitudinal_frequency_cm-1": 1261, "lines": [{"frequency_cm-1": 29, "symmetry": "Eg", "relative_intensity": null, "raman_active": true, "kinetic_energy": "Ba 61%, O 39%"}, {"frequency_cm-1": 32, "symmetry": "Eu (⊥ c)", "relative_intensity": 0, "raman_active": false, "kinetic_energy": "O 99%", "motion": "shifts O₂ groups"}, {"frequency_cm-1": 41, "symmetry": "Eu (⊥ c)", "relative_intensity": 1, "raman_active": false, "kinetic_energy": "O 77%, Ba 23%", "motion": "shifts O₂ groups"}, {"frequency_cm-1": 77, "symmetry": "B2u", "relative_intensity": null, "raman_active": false, "kinetic_energy": "O 100%", "motion": "shifts O₂ groups"}, {"frequency_cm-1": 80, "symmetry": "A2u (∥ c)", "relative_intensity": 6, "raman_active": false, "kinetic_energy": "O 51%, Ba 49%"}, {"frequency_cm-1": 93, "symmetry": "A1u", "relative_intensity": null, "raman_active": false, "kinetic_energy": "O 100%", "motion": "shifts O₂ groups"}, {"frequency_cm-1": 102, "symmetry": "Eg", "relative_intensity": null, "raman_active": true, "kinetic_energy": "O 100%", "motion": "shifts O₂ groups"}, {"frequency_cm-1": 104, "symmetry": "A2g", "relative_intensity": null, "raman_active": false, "kinetic_energy": "Ba 89%"}, {"frequency_cm-1": 115, "symmetry": "Eu (⊥ c)", "relative_intensity": 0, "raman_active": false, "kinetic_energy": "O 100%", "motion": "shifts O₂ groups"}, {"frequency_cm-1": 116, "symmetry": "Eg", "relative_intensity": null, "raman_active": true, "kinetic_energy": "O 69%, Ba 31%"}, {"frequency_cm-1": 117, "symmetry": "Eu (⊥ c)", "relative_intensity": 1, "raman_active": false, "kinetic_energy": "O 97%", "motion": "shifts O₂ groups"}, {"frequency_cm-1": 118, "symmetry": "A2u (∥ c)", "relative_intensity": 3, "raman_active": false, "kinetic_energy": "O 95%", "motion": "shifts O₂ groups"}, {"frequency_cm-1": 128, "symmetry": "Eg", "relative_intensity": null, "raman_active": true, "kinetic_energy": "O 97%", "motion": "shifts O₂ groups"}, {"frequency_cm-1": 129, "symmetry": "B1u", "relative_intensity": null, "raman_active": false, "kinetic_energy": "O 100%", "motion": "shifts O₂ groups"}, {"frequency_cm-1": 132, "symmetry": "Eg", "relative_intensity": null, "raman_active": true, "kinetic_energy": "O 95%", "motion": "shifts O₂ groups"}, {"frequency_cm-1": 137, "symmetry": "Eu (⊥ c)", "relative_intensity": 0, "raman_active": false, "kinetic_energy": "O 99%", "motion": "shifts O₂ groups"}, {"frequency_cm-1": 143, "symmetry": "Eu (⊥ c)", "relative_intensity": 10, "raman_active": false, "kinetic_energy": "O 75%, Ba 25%", "motion": "shifts O₂ groups"}, {"frequency_cm-1": 153, "symmetry": "A1u", "relative_intensity": null, "raman_active": false, "kinetic_energy": "O 100%", "motion": "shifts O₂ groups"}, {"frequency_cm-1": 158, "symmetry": "B1g", "relative_intensity": null, "raman_active": true, "kinetic_energy": "O 100%", "motion": "turns O₂ groups"}, {"frequency_cm-1": 159, "symmetry": "B2g", "relative_intensity": null, "raman_active": true, "kinetic_energy": "O 100%", "motion": "turns O₂ groups"}, {"frequency_cm-1": 168, "symmetry": "A1g", "relative_intensity": null, "raman_active": true, "kinetic_energy": "O 100%", "motion": "turns O₂ groups"}, {"frequency_cm-1": 172, "symmetry": "A2g", "relative_intensity": null, "raman_active": false, "kinetic_energy": "O 90%", "motion": "turns O₂ groups"}, {"frequency_cm-1": 226, "symmetry": "Eu (⊥ c)", "relative_intensity": 1, "raman_active": false, "kinetic_energy": "O 100%", "motion": "turns O₂ groups"}, {"frequency_cm-1": 238, "symmetry": "Eg", "relative_intensity": null, "raman_active": true, "kinetic_energy": "O 100%", "motion": "turns O₂ groups"}, {"frequency_cm-1": 238, "symmetry": "Eg", "relative_intensity": null, "raman_active": true, "kinetic_energy": "O 100%", "motion": "turns O₂ groups"}, {"frequency_cm-1": 243, "symmetry": "Eu (⊥ c)", "relative_intensity": 5, "raman_active": false, "kinetic_energy": "O 99%", "motion": "turns O₂ groups"}, {"frequency_cm-1": 408, "symmetry": "B1u", "relative_intensity": null, "raman_active": false, "kinetic_energy": "O 100%", "motion": "turns O₂ groups"}, {"frequency_cm-1": 409, "symmetry": "B2u", "relative_intensity": null, "raman_active": false, "kinetic_energy": "O 100%", "motion": "turns O₂ groups"}, {"frequency_cm-1": 413, "symmetry": "A2u (∥ c)", "relative_intensity": 0, "raman_active": false, "kinetic_energy": "O 100%", "motion": "turns O₂ groups"}, {"frequency_cm-1": 415, "symmetry": "A1u", "relative_intensity": null, "raman_active": false, "kinetic_energy": "O 100%", "motion": "turns O₂ groups"}, {"frequency_cm-1": 430, "symmetry": "B2g", "relative_intensity": null, "raman_active": true, "kinetic_energy": "O 100%", "motion": "shifts O₂ groups"}, {"frequency_cm-1": 434, "symmetry": "B1g", "relative_intensity": null, "raman_active": true, "kinetic_energy": "O 100%", "motion": "shifts O₂ groups"}, {"frequency_cm-1": 437, "symmetry": "A2g", "relative_intensity": null, "raman_active": false, "kinetic_energy": "O 100%", "motion": "shifts O₂ groups"}, {"frequency_cm-1": 440, "symmetry": "A1g", "relative_intensity": null, "raman_active": true, "kinetic_energy": "O 100%", "motion": "shifts O₂ groups"}, {"frequency_cm-1": 681, "symmetry": "Eg", "relative_intensity": null, "raman_active": true, "kinetic_energy": "O 100%", "motion": "turns O₂ groups"}, {"frequency_cm-1": 681, "symmetry": "Eg", "relative_intensity": null, "raman_active": true, "kinetic_energy": "O 100%", "motion": "turns O₂ groups"}, {"frequency_cm-1": 1156, "symmetry": "B2u", "relative_intensity": null, "raman_active": false, "kinetic_energy": "O 100%", "motion": "stretches O–O"}, {"frequency_cm-1": 1182, "symmetry": "A2u (∥ c)", "relative_intensity": 100, "raman_active": false, "kinetic_energy": "O 100%", "motion": "stretches O–O"}, {"frequency_cm-1": 1201, "symmetry": "B1u", "relative_intensity": null, "raman_active": false, "kinetic_energy": "O 100%", "motion": "stretches O–O"}, {"frequency_cm-1": 1278, "symmetry": "A1u", "relative_intensity": null, "raman_active": false, "kinetic_energy": "O 100%", "motion": "stretches O–O"}, {"frequency_cm-1": 1337, "symmetry": "B2g", "relative_intensity": null, "raman_active": true, "kinetic_energy": "O 100%", "motion": "stretches O–O"}, {"frequency_cm-1": 1339, "symmetry": "A2g", "relative_intensity": null, "raman_active": false, "kinetic_energy": "O 100%", "motion": "stretches O–O"}, {"frequency_cm-1": 1350, "symmetry": "B1g", "relative_intensity": null, "raman_active": true, "kinetic_energy": "O 100%", "motion": "stretches O–O"}, {"frequency_cm-1": 1354, "symmetry": "A1g", "relative_intensity": null, "raman_active": true, "kinetic_energy": "O 100%", "motion": "stretches O–O"}, {"frequency_cm-1": 1498, "symmetry": "A2g", "relative_intensity": null, "raman_active": false, "kinetic_energy": "O 100%", "motion": "stretches O–O"}, {"frequency_cm-1": 1501, "symmetry": "A1g", "relative_intensity": null, "raman_active": true, "kinetic_energy": "O 100%", "motion": "stretches O–O"}]}, "structure": {"cell": {"a": 5.759, "c": 10.014}, "sites": [["Ba", "2a", 0, 0, 0.25], ["O", "4h", 0.5, 0.5, 0.0601], ["O", "16n", 0.0413, 0.3994, 0.1014]], "relaxed_in": "r²SCAN+rVV10", "starting_structure": "a calculated one from the Materials Project"}, "ground_state": {"method": "r²SCAN+rVV10", "program": "dft", "energy_above_hull_meV_per_atom": 168, "magnetic_order": "ferrimagnetic", "kind_of_order_is_decided_in_this_method": false}, "notes_on_the_results": {"notes": ["In r²SCAN+rVV10 the gap is under 0.3 eV, so the crystal was relaxed again in PBEsol. These results are for that crystal, and the structure that is given is the one from which it began. The new cell is 2.1% smaller, and its gap on the k-mesh is 0.31 eV.", "The Born charges, as means over directions and each element's atoms, are 3.29 for Ba and −0.33 for O. A line's dipole needn't follow from the mean Born charges, since their principal values run from −2.02 to 1.06 for O.", "The remaining notes are on the crystal's structure and ground state.", "The magnetic order is undecided, since the lowest states are too close to rank with confidence.", "The gap depends on the order: in r²SCAN+rVV10 and on the same k-points, another state, with opposed spins and no net moment, has a gap that is 0.15 eV wider."]}, "run_times": {"this_property": ["PBEsol single point (22 atoms, 36 k-points, spin-polarised): 11 s on 4 vCPUs (AMD EPYC).", "PBEsol relaxation, 2 runs (22 atoms, spin-polarised): 13 s (128 k-points, 2 steps) and 17 s (75 k-points, 10 steps) on 16 vCPUs (AMD EPYC).", "PBEsol single point with band energies, 2 runs (22 atoms, 128 k-points, spin-polarised): 11 s (bands at 16 k-points) and 24 s (bands at 63 k-points) on 16 vCPUs (AMD EPYC).", "PBEsol single point with band energies (22 atoms, 128 k-points, bands at 5 k-points, spin-polarised): 26 s on 4 vCPUs (AMD EPYC).", "PBEsol DFPT Γ-point phonons, permittivity and Born charges with their ground state (22 atoms, 128 k-points, 128-point k-mesh for the field's response in a reduced basis, spin-polarised): 9.6 min on 16 vCPUs (AMD EPYC).", "Together these used 2.9 vCPU-hours."]}}